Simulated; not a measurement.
{"formula": "As2O3", "space_group": "P2_1/c", "property": "an insulator's quasiparticle gap, with spin–orbit coupling", "method": {"name": "G₀W₀ with spin–orbit coupling, starting from the crystal as relaxed in r²SCAN+rVV10", "program": "dft", "run_in": "G₀W₀ with spin–orbit coupling", "as_run": ["G₀W₀ from r²SCAN, by the DFT code, on the structure that r²SCAN+rVV10 relaxed in the DFT code, with the screening's full dependence on frequency and without phonons. Each band edge is then moved as spin–orbit coupling moves it in r²SCAN."], "by_quantity": ["band gap, least direct gap: G₀W₀ from r²SCAN, plus r²SCAN's shift by spin–orbit coupling"], "in_general": "One step of many-body perturbation theory corrects the band edges, usually r²SCAN's. With elements beyond Ni, each then moves as spin–orbit coupling moves it in r²SCAN. Excitons and phonons are left out. On 23 heavy-atom crystals it missed measured gaps by 0.2 eV on average and 0.9 at worst, mostly too wide. Beyond those, CsF's was 0.8 too narrow. Copper's filled d levels make gaps about 1 eV too narrow, probably partly because our basis is incomplete. The DFT code calculates the quasiparticle levels, and r²SCAN's with and without the coupling. Our own scripts extrapolate the first in plane waves and k-points, interpolate them onto the crystal's denser bands, and add the coupling's effect.", "caveats": ["No parameter was fitted to measurement, but r²SCAN is G₀W₀'s usual start here because it came nearest to measured gaps in tests, which may have included this crystal."]}, "notes": ["G₀W₀ from r²SCAN, by the DFT code, on the structure that r²SCAN+rVV10 relaxed in the DFT code, with the screening's full dependence on frequency and without phonons. Each band edge is then moved as spin–orbit coupling moves it in r²SCAN."], "caution": "Some of these results are doubtful; see the notes after them.", "values": {"band_gap_by_G₀W₀_plus_r²SCAN's_shift_by_spin–orbit_coupling_in_eV": 5.99, "least_direct_gap_by_G₀W₀_plus_r²SCAN's_shift_by_spin–orbit_coupling_in_eV": 6.15, "excess_of_the_least_direct_gap_over_the_band_gap_by_G₀W₀_plus_r²SCAN's_shift_by_spin–orbit_coupling_in_eV": 0.16}, "structure": {"cell": {"a": 4.525, "b": 12.846, "c": 6.68, "beta": 127.92}, "sites": [["As", "4e", 0.1551, 0.1481, 0.1493], ["As", "4e", 0.2852, 0.099, 0.7412], ["O", "4e", -0.0005, 0.5998, 0.6564], ["O", "4e", 0.1408, 0.2177, 0.5678], ["O", "4e", 0.313, 0.6399, 0.4491]], "relaxed_in": "r²SCAN+rVV10", "starting_structure": "a measured one from the Crystallography Open Database"}, "notes_on_the_results": {"notes": ["Band gap in G₀W₀, with spin–orbit coupling: 5.99 eV, indirect, from a point near k = (0.09, 0, 0.03) to a point near k = (0.37, 0, −0.63). The least direct gap is 6.15 eV, at a point near k = (0.32, 0, −0.61). Here k is in the reciprocal axes of the conventional cell. Without the coupling the band gap is 6.00 eV. The steps and the error that follow are of that gap.", "In r²SCAN without rVV10, G₀W₀'s two edge states lie 4.24 eV apart. With bare exact exchange in place of r²SCAN's exchange and correlation they would lie 11.9 eV apart, so screening takes back 5.9 eV. The quasiparticles' weights Z are 0.79 at the top and 0.82 at the bottom.", "Convergence: 18 k-points, with the screening and the empty bands cut off at 100 eV, give an unconverged 5.66 eV. Extrapolating the mesh, from 10 and 18 points, changes that by −0.02 eV. Extrapolating the basis, by runs with harder PAW files and cutoffs of up to 260 eV on a coarser mesh, and by a remainder that is fitted to higher cutoffs in small cells, changes it by +0.36 eV. An edge lies between the mesh's points, where the correction is interpolated. The numerical error is about ±0.08 eV, mostly from the basis."], "on_the_method": {"caveats": ["An edge lies between the mesh's points, where the correction is interpolated. The numerical error is about ±0.08 eV, mostly from the basis."], "uncertainty_of_the_calculation": {"band gap": "0.08 eV"}}}, "run_times": {"this_calculation": ["G₀W₀@r²SCAN quasiparticle energies with their ground state, 3 runs (20 atoms): from 96 s (4 k-points, 792 bands, 100 eV screening cutoff) to 6.6 min (10 k-points, 792 bands, 100 eV screening cutoff) on 4 vCPUs (AMD EPYC), summing to 11 min.", "G₀W₀@r²SCAN quasiparticle energies with their ground state, 2 runs (20 atoms): 2.7 min (4 k-points, 1,570 bands, 165 eV screening cutoff) and 5.7 min (18 k-points, 792 bands, 100 eV screening cutoff) on 16 vCPUs (AMD EPYC).", "G₀W₀@r²SCAN quasiparticle energies with their ground state (20 atoms, 4 k-points, 3,012 bands, 260 eV screening cutoff): 9.5 min on 60 vCPUs (AMD EPYC).", "r²SCAN+rVV10 single point with band energies (20 atoms, 30 k-points, bands at 13 k-points): 10 s on 16 vCPUs (AMD EPYC).", "r²SCAN+rVV10 single point with band energies (20 atoms, 30 k-points, bands at 5 k-points): 20 s on 4 vCPUs (AMD EPYC).", "r²SCAN single point (20 atoms, 30 k-points): 12 s on 4 vCPUs (AMD EPYC).", "r²SCAN single point (20 atoms, 120 k-points): 17 s on 16 vCPUs (Intel Xeon).", "r²SCAN single point with band energies, 3 runs (20 atoms, 30 k-points): from 7 s (bands at 45 k-points) to 26 s (bands at 83 k-points) on 16 vCPUs (AMD EPYC), summing to 41 s.", "r²SCAN single point with band energies (20 atoms, 30 k-points, bands at 5 k-points): 13 s on 4 vCPUs (AMD EPYC).", "r²SCAN+SOC single point with band energies (20 atoms, 30 k-points, with a search for the band edges over many further k-points): 8.2 min on 16 vCPUs (AMD EPYC).", "Together these used 15 vCPU-hours."]}}